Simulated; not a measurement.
{"formula": "Cd3ZnO4", "space_group": "Pmn2_1", "property": "lattice thermal conductivity", "of": {"temperature_K": 300}, "method": {"name": "the phonons' Boltzmann equation with three-phonon, four-phonon and isotope scattering, and wave-like tunnelling between branches, on forces from r²SCAN", "program": "The DFT code, phono3py 4.13 and FourPhonon 1.3, with our own scripts for the force constants", "known_error": "In our test of r²SCAN near 300 K on 44 crystals that are bonded in three dimensions, it lay typically 13% above single crystals' measured values and 50% above polycrystals', and one in ten was off by a factor of 2."}, "notes": ["Cd and Zn are ordered here on sites with like surroundings, over which a real sample may mix them at random. The conductivity is the ordered model's. Scattering by disorder is left out, so the disordered alloy's may be several times lower, above all where it mixes unlike masses.", "The conductivity is a mean over directions, for the perfect lattice as it is at 0 K, whether or not that survives to this temperature.", "The force constants were fitted to the forces in 86 randomly displaced supercells, without the long-range forces of Born charges, for which the crystal's gap in r²SCAN is too narrow.", "The strongest bonds set the cubic forces' share, which says little of a loosely held atom.", "The carriers' medians are weighted by the heat that each mode carries, and that of the free path needn't be the product of the other two. These medians follow whichever modes still carry the heat, so more scattering can raise them.", "Branches are counted from the lowest at each wavevector.", "The phonons' mesh has 441 wavevectors, and a listed mode's share of the heat is that of all its equivalent wavevectors together. The modes nearest Γ also stand for the longer waves that the mesh misses, so their shares, and those of the lowest frequencies, depend on the mesh. The four-phonon rates are sampled at random, so the lifetime and share of a mode that is scattered mostly that way can be far off.", "Tunnelling between branches is in the conductivity, and is left out of the shares of the heat and of the medians.", "The grains' walls are taken to scatter every phonon. The values by axis within one grain have the bulk crystal's tunnelling.", "An element's sites are numbered in the order in which the structure lists them.", "Wavevectors q are in the reciprocal axes of the conventional cell.", "The remaining notes are on the crystal's structure and ground state.", "The gap of an oxide of Zn, Cd, In or tetravalent Sn in r²SCAN is often half the real one."], "values": {"conductivity_W_per_m_K": 6.8, "conductivity_by_axis_W_per_m_K": {"a": 6.5, "b": 5.7, "c": 8.2}, "isotopically_pure_conductivity_W_per_m_K": 7.0, "conductivity_in_100_nm_grains_W_per_m_K": 4.7, "conductivity_by_axis_within_one_100_nm_grain_W_per_m_K": {"a": 4.4, "b": 3.9, "c": 5.8}, "frequency_below_which_heat_is_carried_in_100_nm_grains_cm-1": {"50%": 64, "90%": 138}, "percent_of_heat_by_the_lowest_three_branches_in_100_nm_grains": 37, "lattice_thermal_diffusivity_mm2_per_s": 2.9, "isochoric_heat_capacity_MJ_per_m3_K": 2.32, "heat_carriers": {"median_free_path_nm": 26, "median_speed_km_per_s": 1.7, "median_lifetime_ps": 15, "percent_of_heat_capacity_that_carries_half_the_heat": 2.3}, "frequency_below_which_heat_is_carried_cm-1": {"50%": 52, "90%": 118}, "percent_of_heat_by_frequency_cm-1": {"0 to 40": 34, "40 to 60": 24, "60 to 80": 18, "80 to 100": 9, "100 to 120": 6, "120 to 140": 3, "140 to 160": 3, "over 160": 4}, "percent_of_heat_by_branch": {"1": 14, "2": 17, "3": 20, "4": 6, "5": 4, "6": 4, "7 to 48": 36}, "modes_that_carry_the_most_heat": [{"branch": 3, "at": "q = (0, 0, 1/9)", "equivalent_wavevectors": 2, "frequency_cm-1": 30, "speed_km_per_s": 4.6, "lifetime_ps": 73, "percent_of_heat": 3.2}, {"branch": 3, "at": "q = (1/7, 0, 0)", "equivalent_wavevectors": 2, "frequency_cm-1": 32, "speed_km_per_s": 4.7, "lifetime_ps": 66, "percent_of_heat": 3.0}, {"branch": 3, "at": "q = (1/7, 0, 1/9)", "equivalent_wavevectors": 4, "frequency_cm-1": 44, "speed_km_per_s": 4.5, "lifetime_ps": 38, "percent_of_heat": 2.8}, {"branch": 3, "at": "q = (0, 1/7, 0)", "equivalent_wavevectors": 2, "frequency_cm-1": 36, "speed_km_per_s": 4.6, "lifetime_ps": 51, "percent_of_heat": 2.7}, {"branch": 3, "at": "q = (0, 1/7, 1/9)", "equivalent_wavevectors": 4, "frequency_cm-1": 48, "speed_km_per_s": 4.5, "lifetime_ps": 31, "percent_of_heat": 2.5}, {"branch": 3, "at": "q = (1/7, 1/7, 0)", "equivalent_wavevectors": 4, "frequency_cm-1": 48, "speed_km_per_s": 4.1, "lifetime_ps": 26, "percent_of_heat": 1.7}, {"branch": 4, "at": "q = (1/7, 1/7, 1/9)", "equivalent_wavevectors": 8, "frequency_cm-1": 58, "speed_km_per_s": 3.4, "lifetime_ps": 19, "percent_of_heat": 1.6}, {"branch": 2, "at": "q = (1/7, 1/7, 2/9)", "equivalent_wavevectors": 8, "frequency_cm-1": 33, "speed_km_per_s": 2.2, "lifetime_ps": 38, "percent_of_heat": 1.1}], "heat_capacity_weighted_anharmonic_linewidth_percent_of_frequency": 1.3, "cubic_forces_at_classical_thermal_displacements_percent_of_harmonic": 25, "four_phonon_percent_of_heat_carrying_phonons_scattering": 16, "tunnelling_percent_of_conductivity": 3}, "structure": {"cell": {"a": 7.052, "b": 6.117, "c": 5.57}, "sites": [["Cd", "2a", 0, 0.1581, 0], ["Cd", "4b", 0.2477, 0.3307, 0.498], ["Zn", "2a", 0, 0.8292, 0.4963], ["O", "2a", 0, 0.1361, 0.6028], ["O", "2a", 0, 0.8259, 0.1433], ["O", "4b", 0.233, 0.6771, 0.6003]], "relaxed_in": "r²SCAN", "starting_structure": "a calculated one from the Alexandria database"}, "ground_state": {"method": "r²SCAN", "program": "dft", "energy_above_hull_meV_per_atom": 62, "magnetic_order": "none"}, "notes_on_the_results": {"notes": ["The conductivity would be 20% higher without four-phonon scattering, and 3% lower in the relaxation-time approximation.", "Our own correction for the longest sound waves, which phono3py's mesh samples poorly, gives 11% of the conductivity.", "Tunnelling isn't calculated again for the mean values without four-phonon scattering, with one isotope of each element and in grains, but is held at 0.23 W/(m K).", "By the fitted force constants, the lowest optical mode at Γ is 50 cm⁻¹, moving the atoms mostly along a, with 87% of its kinetic energy on Cd (78% on Cd2); and the lowest mode of the waves that double the cell, at q = (0, 1/2, 0), is 34 cm⁻¹, moving the atoms mostly along a, with 77% of its kinetic energy on Cd (53% on Cd2 and 24% on Cd1), 12% on O and 11% on Zn. Under 40 cm⁻¹ the fit can be off by tens of cm⁻¹, and can hide a weak instability.", "A separate calculation of its harmonic spectrum, by frozen waves, found no imaginary mode at its own wavevectors."]}, "run_times": {"this_property": ["Drawing of randomly displaced supercells: 2 s on 4 vCPUs (AMD EPYC).", "r²SCAN single point, 42 runs: from 49 s (48 atoms, 3×3×3 k-mesh) to 8.6 min (80 atoms, 24 k-points) on 4 vCPUs, summing to 1.7 h.", "r²SCAN single point, 9 runs: from 3 s (64 atoms, 18 k-points) to 4 s (48 atoms, 80 k-points) on one H100 GPU, summing to 32 s.", "r²SCAN single point, 39 runs: from 15 s (48 atoms, 24 k-points) to 2.0 min (80 atoms, 30 k-points) on 16 vCPUs, summing to 30 min.", "phono3py and FourPhonon, phonon Boltzmann transport with three-phonon scattering and randomly sampled four-phonon processes, after a fit of force constants to given forces (16 atoms, 441 three-phonon q-points): 2.8 min on 16 vCPUs (Intel Xeon).", "Together these used 15 vCPU-hours and 32 s of an H100."]}}